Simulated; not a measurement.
{"formula": "CsTi2Cl7", "space_group": "P2_1/m", "property": "magnetic ordering temperature, exchange couplings and magnons", "method": {"name": "r²SCAN+U+rVV10 (U = 1.4 eV on Ti) fit to collinear orders' energies, with a classical Monte Carlo", "program": "The DFT code and UppASD 6.0.2", "known_error": "On oxides and fluorides with a U it was mostly too low, and came within a quarter of the measured ordering temperature for 7 of 9 in our first test but only 1 of 11 in a second, where it gave 0.1 to 2 times the measured one, and it was far too high for a ferromagnetic iodide."}, "notes": ["The couplings are from the energies of collinear orders, with the relaxed crystal held. 14 runs were made, in cells of up to 40 atoms. The k-meshes have 8 to 16 points.", "The magnons are from linear spin-wave theory without anisotropy.", "The Curie–Weiss temperature is much rougher than an ordering temperature, and can have the wrong sign where couplings compete.", "A coupling's neighbours are the number of such pairs that an atom of its first site has, on average.", "With the same couplings, quantum spins S would have mean-field and Curie–Weiss temperatures (S + 1)/S times as large as these classical ones.", "With a U the couplings and magnons may still be too strong. Classical spins order too low, which can hide that in the temperature.", "The remaining notes are on the crystal's structure and ground state.", "In our tests on five chlorides and bromides, the gap in r²SCAN with a U was up to 1.5 eV too narrow.", "r²SCAN+U+rVV10 can choose the wrong magnetic order, or give one to a crystal that really has none.", "A U can give moments to a compound with one d electron that really has none, as it does the metal SrVO₃, and VO₂, whose ions really pair."], "caution": "Some of these results are doubtful; see the notes after them.", "values": {"neel_temperature_K": 3.2, "mean_field_temperature_K": 56, "curie_weiss_temperature_K": -45, "model_keeps_the_order": true, "magnon_bandwidth_meV": 18, "fastest_magnon_speed_km_per_s": 7.2, "slowest_magnon_speed_km_per_s": 0.76, "mean_spins_with_what_they_induce_μB": {"Ti": 1.0}, "chief_couplings": [{"pair": "Ti–Ti", "distance_Å": 3.27, "neighbours": 1, "spins": "parallel", "J_meV": 1.4}, {"pair": "Ti–Ti", "distance_Å": 3.52, "neighbours": 1, "spins": "opposed", "J_meV": -13.0}, {"pair": "Ti–Ti", "distance_Å": 5.87, "neighbours": 1, "spins": "opposed", "J_meV": -0.01}, {"pair": "Ti–Ti", "distance_Å": 6.1, "neighbours": 1, "spins": "opposed", "J_meV": -0.03}, {"pair": "Ti–Ti", "distance_Å": 6.27, "neighbours": 2, "spins": "parallel", "J_meV": 0.01}, {"pair": "Ti–Ti", "distance_Å": 7.07, "neighbours": 2, "spins": "parallel", "J_meV": 0.01}]}, "structure": {"cell": {"a": 6.27, "b": 11.711, "c": 7.209, "beta": 90.96}, "sites": [["Cs", "2e", 0.0585, 0.25, 0.3627], ["Ti", "4f", 0.4054, 0.1102, 0.8546], ["Cl", "2e", 0.1062, 0.25, 0.8644], ["Cl", "2e", 0.5621, 0.25, 0.6363], ["Cl", "2e", 0.5544, 0.25, 0.0891], ["Cl", "4f", 0.2503, 0.004, 0.6264], ["Cl", "4f", 0.2647, 0.5006, 0.1132]], "relaxed_in": "r²SCAN+U+rVV10 (U = 1.4 eV on Ti)", "starting_structure": "a calculated one from the Materials Project"}, "ground_state": {"method": "r²SCAN+U+rVV10", "program": "dft", "energy_above_hull_meV_per_atom": 7, "magnetic_order": "antiferromagnetic"}, "notes_on_the_results": {"notes": ["They are fitted to E = −Σ J e·e over pairs of unit vectors, so a positive J favours parallel spins. There are 7 couplings, out to 7.1 Å, which take in those of longer bonds. Of the couplings, 1 is too small to tell from none, and taken as none. The fit misses the energies by 0.01 meV per spin, where those energies span 14 meV per spin.", "All of one atom's couplings add up to: Ti +14.5 meV. In such a sum each counts as positive where it favours this order. In the model, parallel spins lie 13 meV per spin above this order, with the structure held.", "In the model this order is stable against every small turn, so no spiral, canting or other order lies lower.", "In one direction its order has next to no stiffness, since its layers or chains are hardly coupled or since couplings cancel, and a lone layer or chain of such spins never quite orders. So the Monte Carlo's figure is only an estimate: the temperature at which the order spreads across the finite sample that was simulated, or across one of its layers. Whether and where the real crystal orders would depend on its anisotropy and on quantum fluctuations, which are left out.", "The remaining notes are on the crystal's structure and ground state.", "The crystal lies 7 meV per atom above another structure of this formula, a measured one (COD 1540763) in space group P2/c."]}, "run_times": {"this_property": ["r²SCAN+U+rVV10 single point, 14 runs (spin-polarised): from 11 s to 34 s (both of those: 40 atoms, 8 k-points) on 16 vCPUs (AMD EPYC), summing to 4.5 min.", "UppASD, classical Heisenberg Monte Carlo temperature scan with the model's ground state and spin waves (4 spins and 16 couplings per cell, supercells of some thousands of spins): 28 s on 16 vCPUs (AMD EPYC).", "Together these used 80 vCPU-minutes."]}}